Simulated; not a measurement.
{"property": "capture of carriers at a defect's level", "host": "monoclinic HfO₂", "formula": "HfO2", "space_group": "P2_1/c", "defect": "C on a site of O next to In on a site of Hf", "symbol": "C_O–In_Hf", "level": "(+3/+2)", "lies_on": "site 2 of O's 2 kinds (3 Hf at a mean 2.08 Å in the crystal)", "method": "Every value is calculated by DFT, and not measured, in our plane-wave PAW DFT code. Each is under its method's name: the screened hybrid HSE06; DD-r²SCAN, which is r²SCAN with a share of 1/ε∞ = 0.22 of unscreened exact exchange; the middle-range hybrid HISS; or plain r²SCAN, whose gap is too narrow. The cell has 144 sites, on r²SCAN's lattice, with one mean-value k-point and smooth cutoffs centred on 510 eV (HSE06 and HISS) and 540 eV (DD-r²SCAN and r²SCAN). Each charge's start came from a search of many sites, shapes and spins in r²SCAN and HSE06, on an earlier build. HSE06 relaxed those starts. To find two states that a downhill path joins, one charge's structure is then given the other charge and relaxed. Each method relaxed both states at those spins, and followed each along the line through the minima, with closed shells kept unpolarised. Lower electronic states were searched for at both minima's structures, and not at the other points. The points take a looser SCF tolerance than the default, which moved a test's energy by under 0.2 meV. Where the carrier leaves its orbital on the defect, the difference of the two curves is extended as a straight line. Levels have Kumagai and Oba's correction (Phys. Rev. B 89, 195205), and count from that method's own band edges. The ions beyond the cell are added, as a second vibration that a point charge displaces, to the relaxation energies, Huang–Rhys factors, light, barriers and cross-sections. Cross-sections follow Alkauskas, Yan and Van de Walle (Phys. Rev. B 90, 075202), on each method's anharmonic curves. All take HSE06's electron–phonon coupling with the bands within 26 meV of the edge, uncorrected for the cell's charge, and a point charge's Sommerfeld factor at HSE06's harmonic mean mass. That analysis is by our own code. There is no spin–orbit coupling, dispersion term, vibrational entropy or narrowing of the gap by vibrations.", "lab_check": {"result": "This kind missed most of the marks that were set before it was compared with measurements. Only its levels passed. The figures are HSE06's, mostly for Si, Ge and GaN, and no gate oxide or silicon nitride was checked.", "levels": "Passed in HSE06 and DD-r²SCAN, and missed in the other two. 55 of 57 were found, and missed by 0.13 eV on average (10% of the gap), and by up to 0.67. DD-r²SCAN's missed by 0.13, HISS's by 0.18 and r²SCAN's by 0.28. Differences within a host missed by 0.14 eV, which is 90% of their mean size, though those over 0.2 eV had the right sign in 93% of pairs. The only three in oxides (Ga₂O₃ and ZnO) were all about 0.4 eV too shallow (34 to 71% of their depth). HSE06's gaps of GaN and AlN are 8% too narrow, and the other hybrids' 5 to 16% too wide. Oxides' gaps may be further off.", "relaxation_energies": "Missed. 20 were too large by 0.17 eV on average (53% of the measured mean), as an offset and not a factor, and the other hybrids' were larger still. In GaN about 0.07 eV of that comes from how the measured ones are defined. Changes within a host were good to 28%, and those over 0.1 eV had the right sign in 96% of pairs. Ten phonon energies were 37% too low, largely as they leave out the ions beyond the cell.", "light": "Missed. All 16 energies were too low, by 0.45 eV on average (17%; DD-r²SCAN's missed by 12% and HISS's by 11%) and by up to 1.3 in ZnO, though changes over 0.2 eV within a host all had the right sign. Ten widths in GaN were within 11% on average, but their order was unreliable.", "cross_sections": "Missed badly. 30 of 44 got a value. The 16 that release under three times their relaxation energy were off by a median factor of 10, and by up to 10⁵. The other 14 were off by a median factor of about 6,000, and by up to 10¹⁰ or more, nearly all too low, as were all 7 at attractive centres.", "barriers": "Missed. The cross-sections' own had a value for only 11, which missed by 0.02 eV on average, or as much as their size. Of the 16 classical barriers on the curves, 8 were under 0.1 eV, and the rest were 0.12 to 2.3 eV. So a high barrier or a small cross-section here doesn't show that the real capture is slow."}, "known_error": "A random sample, of 69 levels of 25 defects, was repeated in HSE06 in a cell about twice as large, at one k-point. In gaps over 2 eV the levels moved by 0.3% of the gap on average, the relaxation energies by 1.5% of their mean and the barriers by 5% of theirs. In narrower gaps those were 1.3%, 7% and 27%, the last mostly in a few cases. Cross-sections typically moved under twofold, but at worst by over 10⁵ (in Ge). By the later, fuller set of those repeats, about one in nine distances between the minima, and one in seven Huang–Rhys factors, moved by 10% or more. Searching 26 crossings in all coordinates changed their barriers by about 20% of their mean, and lowered 5 by over 0.1 eV. In a small cell, VASP's HSE06 repeated 172 sums of the two relaxation energies to 0.3% of their mean in the wider gaps, and to 0.5% in the narrower. In one more it ended in another electronic state, and was 55% higher. A barrier that rests on an extended curve is rough. Searching 61 defects again, with three times the random moves, found a lower state at 7 of their 183 stable charges (4%).", "definitions": "Q is the mass-weighted distance along the straight line from the higher charge's minimum (x = 0) to the lower's (x = 1). A charge's relaxation energy is its energy at the other's structure above its own minimum. Its phonon energy is from the cell's curvature along Q about that minimum, and its Huang–Rhys factor counts the phonons in its relaxation. A barrier on the curves is the least classical energy at which the two states meet, with the carrier at its band's edge. Tunnelling or a crossing off the line can make a real activation energy far lower, and a repulsive centre's field adds to it. Marcus's is (released − λ)²/4λ, for the mean relaxation energy λ, where the two are within twofold. A capture is inverted if it releases more than the final charge's relaxation energy. Light's energies are vertical ones, between the level and that band's edge. They're given where they lie in the gap and both charges keep the carrier on the defect, and don't show that it glows. A width is at half height, for a Gaussian. It takes one vibration along the line for all those in the cell, and so is narrower than they would give wherever soft and stiff ones both take part. A cross-section is for direct capture by many phonons alone, into one final structure, and is the coefficient over √(3kT/m), with the density-of-states mass. It leaves out capture through excited or hydrogen-like states, other vibrations, Auger capture and light, so a real one can be far larger. The carrier is taken to be in its band, though many oxides trap holes by themselves. A host's atom between the sites, with an empty site beside it, has sometimes just swung aside by about 1 Å, with its bonds whole. A small v is a vacancy.", "notes_with_values_in_HSE06_unless_they_name_another_method": ["In this host HSE06 traps a hole with no defect, about 0.11 eV from its band's edge. So a defect binds one only by as much as its level is deeper than that.", "Some of these results are doubtful; see the notes after them."], "band_gap_eV": {"HSE06": 5.72, "DD-r²SCAN": 6.58, "HISS": 6.58, "r²SCAN": 4.59}, "level_above_valence_band_eV": {"HSE06": 2.68, "DD-r²SCAN": 3.04, "HISS": 3.21, "r²SCAN": 1.84}, "distance_between_the_minima_u½Å": {"HSE06": 2.73, "DD-r²SCAN": 2.78, "HISS": 2.86, "r²SCAN": 2.59}, "longest_move_of_an_atom_Å": {"HSE06": 0.19, "DD-r²SCAN": 0.19, "HISS": 0.2, "r²SCAN": 0.18}, "part_of_each_relaxation_energy_from_ions_beyond_the_cell_eV": 0.28, "states": [{"charge": 3, "net_spin_μB": 0, "structure_in_HSE06": "One C lies between the sites, with 2 O at 1.30 to 1.31 Å and 3 Hf at 2.47 to 2.81 Å. One In lies on a 7-fold site of Hf, with 6 O at 2.05 to 2.29 Å. A 3-fold site of O is empty, 1.19 Å from the C and 2.28 Å from the In. Those two atoms are 2.76 Å apart. Of the host's other atoms, these have drawn apart: Hf–O from 2.14 to 3.12 Å.", "relaxation_energy_eV": {"HSE06": 1.36, "DD-r²SCAN": 1.43, "HISS": 1.5, "r²SCAN": 1.25}, "phonon_energy_meV": {"HSE06": 35, "DD-r²SCAN": 35, "HISS": 35, "r²SCAN": 35}, "Huang_Rhys_factor": {"HSE06": 34.0, "DD-r²SCAN": 36.0, "HISS": 38.0, "r²SCAN": 31.0}}, {"charge": 2, "net_spin_μB": 1, "structure_in_HSE06": "One O lies between the sites, with 1 C at 1.37 Å, 1 Hf at 2.17 Å, 1 In at 2.25 Å and 4 O at 2.34 to 2.78 Å. One C lies between the sites, with 2 O at 1.37 to 1.41 Å and 2 Hf at 2.28 to 2.45 Å. One In lies on a 7-fold site of Hf, with 6 O at 2.06 to 2.25 Å. A 3-fold site of O is empty, 1.98 Å from the O, 1.07 Å from the C and 2.24 Å from the In. A 3-fold site of O is empty, 1.02 Å from the O, 2.36 Å from the C and 2.17 Å from the In. The two empty sites are 2.79 Å apart.", "relaxation_energy_eV": {"HSE06": 1.38, "DD-r²SCAN": 1.45, "HISS": 1.54, "r²SCAN": 1.28}, "phonon_energy_meV": {"HSE06": 37, "DD-r²SCAN": 37, "HISS": 38, "r²SCAN": 36}, "Huang_Rhys_factor": {"HSE06": 33.0, "DD-r²SCAN": 35.0, "HISS": 37.0, "r²SCAN": 31.0}}], "electron_capture": {"reaction": "C_O–In_Hf(+3) + e⁻ → C_O–In_Hf(+2)", "centre": "attractive", "energy_released_eV": {"HSE06": 3.04, "DD-r²SCAN": 3.54, "HISS": 3.36, "r²SCAN": 2.75}, "barrier_rests_on_an_extended_curve_in": "DD-r²SCAN and r²SCAN", "Marcus's_barrier_eV": {"HSE06": 0.51, "DD-r²SCAN": 0.76, "HISS": 0.56, "r²SCAN": 0.44}, "emitted_light_eV": {"HSE06": 1.66, "DD-r²SCAN": 2.09, "HISS": 1.83, "r²SCAN": 1.47}, "its_width_at_0_K_eV": {"HSE06": 0.57, "DD-r²SCAN": 0.59, "HISS": 0.6, "r²SCAN": 0.56}, "absorbed_light_that_frees_the_carrier_eV": {"HSE06": 4.4, "DD-r²SCAN": 4.97, "HISS": 4.87, "r²SCAN": 3.99}, "doubts_on_the_cross_section": "With the coupling at C_O–In_Hf(+3) instead, HSE06 gives 9.8e-20 cm². An attractive centre often captures much faster through its hydrogen-like states.", "direct_multiphonon_cross_section_at_300_K_cm²": {"HSE06": 1.1e-18, "DD-r²SCAN": 2e-21, "HISS": 2.7e-19, "r²SCAN": 9.2e-18}, "its_range_among_the_hybrids_in_decades": 2.7, "in_HSE06": {"coupling_eV_per_u½Å": 0.036, "coupling_taken_at": "C_O–In_Hf(+2)", "Sommerfeld_factor_at_300_K": 31.0, "coefficient_at_300_K_cm³_per_s": 1.1e-11, "cross_section_cm²": {"150 K": 2.1e-19, "450 K": 7.4e-18}, "its_activation_energy_near_300_K_eV": 0.1}}, "hole_capture": {"reaction": "C_O–In_Hf(+2) + h⁺ → C_O–In_Hf(+3)", "centre": "repulsive", "energy_released_eV": {"HSE06": 2.68, "DD-r²SCAN": 3.04, "HISS": 3.21, "r²SCAN": 1.84}, "barrier_on_the_curves_eV": {"r²SCAN": 0.08}, "Marcus's_barrier_eV": {"HSE06": 0.31, "DD-r²SCAN": 0.44, "HISS": 0.47, "r²SCAN": 0.07}, "emitted_light_eV": {"HSE06": 1.32, "DD-r²SCAN": 1.61, "HISS": 1.71, "r²SCAN": 0.59}, "its_width_at_0_K_eV": {"HSE06": 0.57, "DD-r²SCAN": 0.58, "HISS": 0.6}, "absorbed_light_that_frees_the_carrier_eV": {"HSE06": 4.06, "DD-r²SCAN": 4.49, "HISS": 4.75, "r²SCAN": 3.11}, "no_cross_section": "No usable electron–phonon coupling was obtained."}, "agreement_between_methods": {"the_level_lies": {"in the gap's lower half": "HSE06, DD-r²SCAN, HISS and r²SCAN"}, "the_lower_barrier_on_the_curves_is": {"the hole's": "HSE06, DD-r²SCAN, HISS and r²SCAN"}, "the_electron's_capture_is": {"inverted": "HSE06, DD-r²SCAN, HISS and r²SCAN"}, "the_hole's_capture_is": {"inverted": "HSE06, DD-r²SCAN, HISS and r²SCAN"}, "range_of_λ_among_the_hybrids_as_percent_of_its_mean": 10}, "atoms_in_HSE06": {"orbital_that_takes_the_carrier": "By Löwdin's projections at x = 0.5 and one k-point, which can make like atoms differ, it has 43% on C1 (mostly p), 14% on Hf2 (mostly d), 12% on O1 (mostly p), 10% on O2 (mostly p) and 6% on Hf1 (mostly d), and 1% on the half of the atoms that is furthest from the defect.", "bonds_and_near_distances_that_change_most_Å_from_+3_to_+2": ["Hf2–C1 2.541 → 2.275", "Hf4–O2 2.711 → 2.513", "Hf5–O2 2.469 → 2.335", "C1–O2 1.308 → 1.413", "Hf3–C1 2.808 → 2.911", "O11–Hf2 2.012 → 2.093"], "columns": "atom | place at x = 0, in Å from the defect's middle | move to x = 1, in Å | moments at x = 0 and 1, in μB | Bader charges likewise", "nearest_atoms": ["C1 | 0.69 -0.89 0.39 | -0.13 0.01 0.14 | 0.00 0.42 | 1.12 0.50", "In1 | -0.75 0.86 -1.17 | 0.01 -0.06 0.02 | 0.00 0.01 | 2.03 2.03", "O1 | 0.50 -1.03 -0.89 | 0.00 -0.01 0.06 | 0.00 0.14 | -1.31 -1.28", "O2 | 0.72 -1.99 1.10 | 0.04 -0.09 0.15 | 0.00 0.10 | -1.33 -1.29", "O3 | 1.08 1.69 -0.78 | -0.01 -0.01 0.00 | 0.00 0.00 | -1.33 -1.33", "O4 | -1.41 2.21 -2.61 | 0.01 -0.02 0.01 | 0.00 0.00 | -1.37 -1.38", "Hf1 | 1.88 1.16 1.08 | -0.01 -0.04 -0.01 | 0.00 0.07 | 2.71 2.70", "O5 | -1.81 2.29 0.08 | 0.00 -0.02 0.01 | 0.00 0.00 | -1.38 -1.39", "O6 | -1.65 -0.41 -2.73 | -0.01 -0.01 -0.02 | 0.00 0.00 | -1.39 -1.39", "O7 | -2.14 -0.40 -0.01 | -0.08 -0.01 -0.04 | 0.00 0.01 | -1.39 -1.39", "Hf2 | -1.44 -1.54 1.60 | 0.07 0.03 -0.07 | 0.00 0.14 | 2.71 2.66", "O8 | 2.94 -0.48 -0.12 | 0.05 0.02 -0.01 | 0.00 0.02 | -1.38 -1.39", "O9 | -0.35 -0.77 3.18 | -0.02 0.00 0.06 | 0.00 0.00 | -1.37 -1.37", "O10 | 0.55 2.49 1.79 | 0.00 -0.01 0.00 | 0.00 0.00 | -1.36 -1.37", "Hf3 | 2.39 -2.01 -1.55 | -0.05 0.04 0.05 | 0.00 0.02 | 2.76 2.77", "Hf4 | 1.38 -1.80 3.72 | -0.01 -0.01 -0.04 | 0.00 0.01 | 2.77 2.77", "Hf5 | 1.85 -4.18 0.95 | -0.03 0.04 0.03 | 0.00 0.01 | 2.77 2.77", "O11 | -2.22 -3.02 2.72 | 0.02 -0.01 -0.02 | 0.00 0.01 | -1.38 -1.40"]}, "curves_in_HSE06": {"columns": "x | Q in u½Å | the cell's energy in eV above its own minimum, of C_O–In_Hf(+3) | of C_O–In_Hf(+2). Brackets mark a point that the curve leaves out, as one charge's electrons are changing their state there or before it, and a dash one that wasn't obtained.", "points": ["-1.54 | -4.21 | 2.596 | –", "-1.13 | -3.09 | 1.399 | (4.061)", "-0.74 | -2.03 | 0.601 | 3.038", "-0.36 | -0.98 | 0.141 | 1.955", "0.00 | 0.00 | 0.000 | 1.099", "0.25 | 0.68 | 0.068 | 0.633", "0.50 | 1.37 | 0.270 | 0.288", "0.75 | 2.05 | 0.606 | 0.073", "1.00 | 2.73 | 1.075 | 0.000", "1.35 | 3.68 | 1.952 | 0.150", "1.69 | 4.62 | 3.080 | 0.614", "2.03 | 5.54 | 4.441 | 1.418", "2.37 | 6.47 | (6.028) | 2.622"]}, "host_crystal": {"primitive_cell_Å": ["5.1136 0.0000 -0.0068", "0.0000 5.1816 0.0000", "-0.8647 0.0000 5.2237"], "supercell_matrix": [[-1, 2, -1], [1, 2, 1], [2, -1, -1]], "nearest_image_Å": 12.4, "means_over_directions_in_r²SCAN": {"optical_permittivity": 4.55, "static_permittivity": 17.6, "mean_longitudinal_optical_phonon_meV": 83}, "masses_of_one_band_and_valley_in_HSE06": {"electron": {"density_of_states": 1.6, "harmonic_mean": 1.3}, "hole": {"density_of_states": 3.1, "harmonic_mean": 2.7}}}, "notes_on_the_results": {"notes_with_values_in_HSE06_unless_they_name_another_method": ["This C_O–In_Hf(+3) lies 0.16 eV above the lowest that was found at that charge, and so is metastable. The level between the two charges' lowest states is at 2.84 eV from the valence band's edge.", "In C_O–In_Hf(+3), C has left its site.", "In C_O–In_Hf(+2), C has left its site."]}, "run_times": ["HSE06 relaxation and search for lower electronic states in our DFT code, 4 runs (144 atoms): 30 to 47 s each on one H100.", "HSE06 in our DFT code: both charges' relaxations, the points of both curves, and the searches for lower electronic states (144 atoms): 229 s on one H100.", "HSE06 relaxation of the perfect supercell, and band edges in the primitive cell, in our DFT code (144 atoms): 19 s on one H200.", "HSE06 electron–phonon couplings with the band edges in our DFT code (144 atoms): 166 s on one H100.", "DD-r²SCAN in our DFT code: both charges' relaxations, the points of both curves, and the searches for lower electronic states (144 atoms): 285 s on one H100.", "DD-r²SCAN relaxation of the perfect supercell, and band edges in the primitive cell, in our DFT code (144 atoms): 17 s on one H200.", "HISS in our DFT code: both charges' relaxations, the points of both curves, and the searches for lower electronic states (144 atoms): 293 s on one H100.", "HISS relaxation of the perfect supercell, and band edges in the primitive cell, in our DFT code (144 atoms): 49 s on one H200.", "r²SCAN in our DFT code: both charges' relaxations, the points of both curves, and the searches for lower electronic states (144 atoms): 1,605 s on 32 vCPUs (AMD EPYC 9755).", "r²SCAN relaxation of the perfect supercell, and band edges in the primitive cell, in our DFT code (144 atoms): 20 s on 32 vCPUs (AMD EPYC)."]}